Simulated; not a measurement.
{"film": "amorphous Ga–Zn oxide (Ga:Zn = 1:5)", "defect": "one added H", "series": "Added H atoms in amorphous Ga–Zn oxide (Ga:Zn = 1:5), from site to site", "method": "Plane-wave PAW DFT in our DFT code, at the one k-point (¼, ¼, ¼) and at the film's own fixed lattice. r²SCAN found the structures, with the middle of a smooth cutoff at 330 eV in the searches and then at 540 eV. HSE06, DD-PBE0 and HISS are single points at those structures, at 510 eV. DD-PBE0 has 1/ε∞ = 0.288 of exact exchange, by the film's calculated ε∞, and HISS is a double range-separated hybrid. An even number of electrons was relaxed without spin, and then tested for a lower magnetic state in r²SCAN, but in the hybrids only at saddles with a narrow gap. \"HSE06, relaxed\" is no single point, but has each structure converged again in HSE06. At each charge DFT relaxed starting structures about the site, and for a full shell that stayed there a learned potential proposed more. The lowest form at the site was taken, which needn't be the lowest in the cell. Where hops were searched, it then settled, step by step, into any lower minimum that it reaches with its electrons kept, either over less than 0.2 eV or, if that minimum is no hop away, by a way no higher than its lowest hop. Values are for the settled form unless they say otherwise. H was searched throughout one sphere, of radius 3.5 Å about an O, so its forms lie at different places. At +1 it's a hydroxyl. At −1 it was searched as H⁻ on metal, and separately as a hydroxyl beside two electrons that metals trap within 4.2 Å of the H, and a level takes the lower of those in each method unless it says otherwise. That second search mostly began by drawing two metals together as the O between them made way. It had no learned potential, hops or settling, so how fast its form arises is unknown, and charge 0 wasn't started from it. A hop moves an O or H by over 1.5 Å to another site, or changes what an H is bonded to. It keeps any trapped electrons at every minimum and saddle on its way, and in r²SCAN has a barrier back of at least 0.15 eV. Its barrier is r²SCAN's highest saddle over the start, with no zero-point energy or correction for images. Where it has several, those within 0.1 eV of that one were tested too, and some lower ones, as where its prefactor is large. Its rate adds the waiting time over any of them that lengthens the wait by a quarter or more in some method. An untested one may still be the slowest. A rate is along that one way, and counts no time in any minimum but the start. A hop's end may fall further. A single hop may be undone, so these aren't the activation energies of diffusion. Climbing-image nudged elastic bands (NEBs) ran towards the likeliest neighbouring minima. A saddle was sought at each hump, and any that converged was relaxed down both sides, until saddles, or NEBs with no hump, joined the two ends, or a few rounds had run. The lowest hops found are given, with each sort of end in turn. Rates are from harmonic transition-state theory with quantum modes and no thermal expansion, times Skodje and Truhlar's tunnelling factor for a parabolic barrier. A prefactor is one saddle's rate divided by exp(−barrier/kT), so it includes the zero-point energy, which the barrier leaves out. Every method's rate has r²SCAN's prefactor, in which any other mode within 15 cm⁻¹ of zero counts as 15. The modes are the whole cell's, at the lower cutoff. Structures and charges are r²SCAN's. In, Ga and Zn count as bonded to O within 2.65, 2.35 and 2.5 Å, and to H within 2.45, 2.2 and 2.25. A bond to O is broken or made if it passes that by 0.15 Å on both sides. Coordinates are in Å from the O, the vacant site, the H or the middle of two H.", "film's_making": "The film is modelled by 7 cubic, periodic and stoichiometric cells of 150 atoms, with no surface and no hydrogen of their own. A learned potential cooled each from a melt, at 30 K/ps from 1,900 to 700 K, at no pressure. Most compositions were cooled more slowly, but those like this one then tend to crystallise. 1 more of this film's cells was dropped for beginning to crystallise. r²SCAN relaxed the cells to zero pressure, though a cube keeps a shear stress of about 1 GPa, and aged them: it put a vacancy (neutral, and +2) or a proton at each O, or a hydride beside each metal atom, relaxed, undid that and relaxed again, and kept any form that was over 0.04 eV lower with no O–O or metal–metal bond. A wider search can still find lower ones. A sputtered or ALD film isn't made so, and its structure may differ.", "known_errors": "At 34 sites r²SCAN's search was repeated with twice the effort and another seed. Of their 50 lowest barriers, 37 stayed within 0.05 eV. The rest moved by a median of 24%, and three several-fold, mostly as the defect began in another form. At the full cutoff and with opposite finite differences, 12 hops' r²SCAN prefactors moved by 0.08 of a decade (root mean square; 20%), but the harmonic approximation itself wasn't tested. Converged again in cells eight times as large, in r²SCAN at the lower cutoff, 61 barriers moved by 0.10 eV (root mean square; 12% of their mean), and most where the defect rearranges the film widely. Nine more had saddles whose filled level lay over r²SCAN's conduction edge or within 0.3 eV of it, and at least four of those ionised. Even with their electrons kept at the defect, the nine fell by 25% on average (17% in HSE06 at those structures), and two by over 75%. At the same structures, 31 r²SCAN barriers differed in VASP by 0.05 eV (root mean square; 6%). Against the RPA at the same structures, 36 barriers of defects with H were on average 12% lower in r²SCAN, and 7 to 8% in HSE06 and DD-PBE0, while HISS's scattered by 12%. For 24 of bare vacancies, the root mean square difference was 5% in HSE06 and DD-PBE0, 10% in r²SCAN and 14% in HISS. ", "lab_check": "We found no measurement of single hops in a film, or of H⁻'s, so only H⁺'s long-range diffusion was tested. For H⁺ in crystalline In₂O₃, HSE06's diffusivity at 450 °C was 6 times the measured one, within our bar of 30 times, but its activation energy was 44% (0.21 eV) too high, which misses our bar of 25%. In amorphous InGaZnO₄, HSE06's diffusivity (a geometric mean of eight cells) was off from four measured ones by a factor of 12 (from the logarithms' root mean square), within the bar of 30, being about 12 times too low at 100 °C and 19 times too high at 400. Its activation energy was 54% (0.44 eV) over the slope through those four, which misses the bar of 25%, and the other methods' were 46 to 68% over. The search was widened after the first comparison, in which HSE06 had a factor of 14 and 61%. The four are from one study, by way of a later paper's figure, of films rich in H whose ratio we took to be 1:1:1, and don't lie on one line: deuterium's slope up to 200 °C is 0.89 eV, and H's from 300 °C is 1.29. In crystalline ZnO, where we set no bar as measured slopes disagree, HSE06's diffusivity at 300 °C was about 85 times two measured ones, which traps may lower. Models of films' anneals and transistors' drift that were built on like calculations have missed their tests against measurements.", "cell": {"atoms": "Ga12 Zn60 O78", "side_Å": 12.34, "film's_density_g/cm³": 5.27}, "site": "cell 5, site 117, an O that was chosen at random, apart from its cell's others", "charges": [{"charge": "+1", "start": {"hydrogen_is": "a hydroxyl", "hydrogen": [{"nearest_O_Å": 0.971, "next_O_Å": 1.92, "between_those_O_Å": 2.75, "nearest_O's_metals": "Zn at 1.97 Å (4 O), Zn at 1.98 Å (4 O), Zn at 2.46 Å (5 O)", "Bader_charge_e": 0.57}]}, "search": "17 relaxations at neighbouring places, 31 NEBs and 36 saddles", "hops": [{"hop": "the proton moves to another O", "saddles_on_the_way": 2, "H_moves_Å": [3.21], "film's_change": {"furthest_move": "Zn by 0.83 Å", "move_over_0.5_Å": "1 Zn and 1 O", "bonds_broken": "2 Zn–O", "bonds_made": "2 Zn–O"}, "saddle": {"its_unstable_mode_moves_most": "H", "hydrogen": [{"nearest_O_Å": 1.043, "next_O_Å": 1.47, "between_those_O_Å": 2.44, "nearest_O's_metals": "Zn at 1.91 Å (4 O), Zn at 1.96 Å (4 O), Zn at 2.25 Å (5 O)", "Bader_charge_e": 0.61}], "atoms_within_3.5_Å_of_the_moving_H_xyz": "H 0.00 0.00 0.00; O 0.47 0.21 -0.91; O -0.28 -0.91 1.12; Zn 1.74 -0.58 0.77; Zn -1.21 -0.54 -1.60; Zn 0.80 1.85 -1.83; Zn -1.68 -0.18 2.19; Zn -0.01 -2.81 0.94; O -2.93 -0.59 -0.69; O 2.06 0.14 2.48; O -0.92 -2.40 -2.01; O 1.99 -2.56 0.40; Zn 0.77 1.53 3.00; O -0.35 3.29 -1.09", "imaginary_wavenumber_cm⁻¹": 67}, "end": {"hydrogen_is": "a hydroxyl", "hydrogen": [{"nearest_O_Å": 0.982, "next_O_Å": 1.98, "between_those_O_Å": 2.67, "nearest_O's_metals": "Zn at 2.04 Å (5 O), Zn at 2.04 Å (4 O), Zn at 2.05 Å (4 O)", "Bader_charge_e": 0.58}]}, "end_over_the_start_eV": {"r²SCAN": 0.08, "HSE06": 0.08, "DD-PBE0": 0.08, "HISS": 0.07, "HSE06, relaxed": 0.09}, "barrier_eV": {"r²SCAN": 0.65, "HSE06": 0.62, "DD-PBE0": 0.63, "HISS": 0.63, "HSE06, relaxed": 0.63}, "barrier's_range_across_methods": {"eV": 0.02, "percent_of_their_mean": 4}, "zero-point_change_eV": -0.03, "rates": {"100 °C": {"prefactor_THz": 5.2, "log10_of_the_rate_per_second": {"r²SCAN": 4.0, "HSE06": 4.3, "DD-PBE0": 4.3, "HISS": 4.2, "HSE06, relaxed": 4.3}, "range_in_decades": 0.3, "H's_rate_over_D's": 1.7}, "250 °C": {"prefactor_THz": 3.5, "log10_of_the_rate_per_second": {"r²SCAN": 6.3, "HSE06": 6.5, "DD-PBE0": 6.5, "HISS": 6.5, "HSE06, relaxed": 6.5}, "range_in_decades": 0.2, "H's_rate_over_D's": 1.5}, "400 °C": {"prefactor_THz": 2.7, "log10_of_the_rate_per_second": {"r²SCAN": 7.6, "HSE06": 7.8, "DD-PBE0": 7.7, "HISS": 7.7, "HSE06, relaxed": 7.8}, "range_in_decades": 0.2, "H's_rate_over_D's": 1.4}}}, {"hop": "the proton moves to another O", "saddles_on_the_way": 1, "H_moves_Å": [3.21], "film's_change": {"furthest_move": "Zn by 0.90 Å", "move_over_0.5_Å": "4 Zn and 3 O", "bonds_broken": "4 Zn–O", "bonds_made": "5 Zn–O"}, "saddle": {"its_unstable_mode_moves_most": "H", "hydrogen": [{"nearest_O_Å": 1.132, "next_O_Å": 1.37, "between_those_O_Å": 2.5, "nearest_O's_metals": "Zn at 1.92 Å (4 O), Zn at 2.03 Å (4 O), Zn at 2.13 Å (4 O)", "Bader_charge_e": 0.61}], "atoms_within_3.5_Å_of_the_moving_H_xyz": "H 0.00 0.00 0.00; O 0.37 -0.99 0.40; O -0.37 1.20 -0.54; Zn -0.35 0.05 -2.16; Zn 0.22 -0.62 2.27; Zn 2.27 -1.00 -0.56; Zn -2.42 -0.57 0.58; O -1.94 -0.90 -1.51; O 1.71 0.22 -1.99; Zn 1.23 2.22 -1.45; Zn 2.17 1.47 1.33; O -1.75 0.10 2.43; Zn -1.71 2.47 0.04; Zn 0.26 -3.02 0.37; O 0.91 1.15 2.80; O 3.13 -0.16 0.93; O -3.27 1.14 0.08", "imaginary_wavenumber_cm⁻¹": 515}, "end": {"hydrogen_is": "a hydroxyl", "hydrogen": [{"nearest_O_Å": 0.986, "next_O_Å": 1.81, "between_those_O_Å": 2.79, "nearest_O's_metals": "Zn at 1.96 Å (4 O), Zn at 2.10 Å (5 O), Zn at 2.12 Å (4 O)", "Bader_charge_e": 0.6}]}, "end_over_the_start_eV": {"r²SCAN": 0.37, "HSE06": 0.44, "DD-PBE0": 0.47, "HISS": 0.6, "HSE06, relaxed": 0.44}, "barrier_eV": {"r²SCAN": 0.83, "HSE06": 0.92, "DD-PBE0": 0.96, "HISS": 1.05, "HSE06, relaxed": 0.92}, "barrier's_range_across_methods": {"eV": 0.21, "percent_of_their_mean": 23}, "zero-point_change_eV": -0.13, "rates": {"100 °C": {"prefactor_THz": 270.0, "log10_of_the_rate_per_second": {"r²SCAN": 3.2, "HSE06": 2.0, "DD-PBE0": 1.5, "HISS": 0.3, "HSE06, relaxed": 2.0}, "range_in_decades": 2.9, "H's_rate_over_D's": 3.3}, "250 °C": {"prefactor_THz": 94.0, "log10_of_the_rate_per_second": {"r²SCAN": 5.9, "HSE06": 5.1, "DD-PBE0": 4.7, "HISS": 3.9, "HSE06, relaxed": 5.1}, "range_in_decades": 2.1, "H's_rate_over_D's": 2.5}, "400 °C": {"prefactor_THz": 53.0, "log10_of_the_rate_per_second": {"r²SCAN": 7.5, "HSE06": 6.8, "DD-PBE0": 6.5, "HISS": 5.9, "HSE06, relaxed": 6.8}, "range_in_decades": 1.6, "H's_rate_over_D's": 2.0}}}, {"hop": "the proton moves to another O", "saddles_on_the_way": 1, "H_moves_Å": [1.77], "film's_change": {"furthest_move": "Zn by 0.57 Å", "move_over_0.5_Å": "1 Zn and 1 O", "bonds_broken": "2 Zn–O", "bonds_made": "2 Zn–O"}, "saddle": {"its_unstable_mode_moves_most": "H", "hydrogen": [{"nearest_O_Å": 1.13, "next_O_Å": 1.35, "between_those_O_Å": 2.43, "nearest_O's_metals": "Zn at 1.99 Å (4 O), Zn at 2.04 Å (4 O), Zn at 2.17 Å (4 O), Zn at 2.30 Å (4 O)", "Bader_charge_e": 0.6}], "atoms_within_3.5_Å_of_the_moving_H_xyz": "H 0.00 0.00 0.00; O -0.35 0.73 0.79; O -0.06 -0.68 -1.17; Zn -1.76 0.11 -0.92; Zn 1.09 1.98 0.07; Zn -0.61 -0.66 2.19; O 2.31 0.54 -0.49; Zn 1.70 -0.07 -2.19; O 1.27 -1.35 2.08; Zn 2.57 -0.99 0.64; Zn 0.24 -2.50 -1.82; O -1.39 -2.40 1.69; Zn -0.89 2.02 2.44; O -2.69 1.73 -1.03; O -3.01 -1.39 -0.64; O -0.14 3.44 -0.42; Zn 0.63 -3.12 1.44", "imaginary_wavenumber_cm⁻¹": 512}, "end": {"hydrogen_is": "a hydroxyl", "hydrogen": [{"nearest_O_Å": 0.978, "next_O_Å": 1.94, "between_those_O_Å": 2.75, "nearest_O's_metals": "Zn at 2.08 Å (4 O), Zn at 2.14 Å (4 O), Zn at 2.17 Å (4 O), Zn at 2.20 Å (4 O)", "Bader_charge_e": 0.59}]}, "end_over_the_start_eV": {"r²SCAN": 0.59, "HSE06": 0.65, "DD-PBE0": 0.67, "HISS": 0.72, "HSE06, relaxed": 0.66}, "barrier_eV": {"r²SCAN": 0.94, "HSE06": 0.98, "DD-PBE0": 1.01, "HISS": 1.07, "HSE06, relaxed": 0.99}, "barrier's_range_across_methods": {"eV": 0.13, "percent_of_their_mean": 13}, "zero-point_change_eV": -0.13, "rates": {"100 °C": {"prefactor_THz": 900.0, "log10_of_the_rate_per_second": {"r²SCAN": 2.3, "HSE06": 1.7, "DD-PBE0": 1.3, "HISS": 0.5, "HSE06, relaxed": 1.6}, "range_in_decades": 1.8, "H's_rate_over_D's": 3.4}, "250 °C": {"prefactor_THz": 310.0, "log10_of_the_rate_per_second": {"r²SCAN": 5.5, "HSE06": 5.0, "DD-PBE0": 4.8, "HISS": 4.2, "HSE06, relaxed": 5.0}, "range_in_decades": 1.3, "H's_rate_over_D's": 2.5}, "400 °C": {"prefactor_THz": 180.0, "log10_of_the_rate_per_second": {"r²SCAN": 7.2, "HSE06": 6.9, "DD-PBE0": 6.7, "HISS": 6.2, "HSE06, relaxed": 6.9}, "range_in_decades": 1.0, "H's_rate_over_D's": 2.1}}}]}, {"charge": "−1", "start": {"hydrogen_is": "H on metal", "hydrogen": [{"nearest_O_Å": 2.674, "its_metals": "Zn at 1.68 Å (4 O), Zn at 1.78 Å (4 O)", "Bader_charge_e": -0.43}]}, "search": "22 relaxations at neighbouring places, 14 NEBs and 20 saddles", "ionising": "It can give electrons to the conduction band, as it becomes a hydroxyl. In r²SCAN the lowest such way found has its top 1.50 eV over the start. That is only an upper bound, and has no rate, since the band lies well over its true edge at this k-point.", "hops": [{"hop": "H moves among the metals", "saddles_on_the_way": 1, "H_moves_Å": [2.24], "film's_change": {"furthest_move": "Zn by 0.97 Å", "move_over_0.5_Å": "1 Zn and 1 O", "bonds_broken": "3 Zn–O"}, "saddle": {"its_unstable_mode_moves_most": "H", "hydrogen": [{"nearest_O_Å": 2.515, "its_metals": "Zn at 1.59 Å (4 O)", "Bader_charge_e": -0.4}], "atoms_within_3.5_Å_of_the_moving_H_xyz": "H 0.00 0.00 0.00; Zn -1.45 -0.16 0.63; O 2.09 -1.23 -0.66; Zn 0.61 -2.39 -0.96; O -2.27 0.35 -1.44; O -0.85 -1.40 2.16; O 0.58 0.83 -2.56; Zn -0.90 -0.52 -2.59; Zn -0.11 2.22 1.88; O -1.92 1.47 1.81; Zn 2.25 0.01 -2.10; Zn 0.73 2.64 -1.64; Ga 2.80 -1.66 0.97; O -1.05 3.06 -1.15; O 0.15 -2.12 -2.76", "imaginary_wavenumber_cm⁻¹": 314}, "end": {"hydrogen_is": "H on metal", "hydrogen": [{"nearest_O_Å": 2.421, "its_metals": "Zn at 1.65 Å (4 O), Zn at 1.70 Å (3 O), Zn at 2.19 Å (4 O)", "Bader_charge_e": -0.44}]}, "end_over_the_start_eV": {"r²SCAN": 0.26, "HSE06": 0.3, "DD-PBE0": 0.32, "HISS": 0.32, "HSE06, relaxed": 0.3}, "barrier_eV": {"r²SCAN": 0.62, "HSE06": 0.65, "DD-PBE0": 0.65, "HISS": 0.64, "HSE06, relaxed": 0.65}, "barrier's_range_across_methods": {"eV": 0.03, "percent_of_their_mean": 5}, "zero-point_change_eV": -0.02, "rates": {"100 °C": {"prefactor_THz": 21.0, "log10_of_the_rate_per_second": {"r²SCAN": 4.9, "HSE06": 4.5, "DD-PBE0": 4.5, "HISS": 4.6, "HSE06, relaxed": 4.5}, "range_in_decades": 0.5, "H's_rate_over_D's": 1.5}, "250 °C": {"prefactor_THz": 20.0, "log10_of_the_rate_per_second": {"r²SCAN": 7.3, "HSE06": 7.1, "DD-PBE0": 7.0, "HISS": 7.1, "HSE06, relaxed": 7.0}, "range_in_decades": 0.3, "H's_rate_over_D's": 1.4}, "400 °C": {"prefactor_THz": 20.0, "log10_of_the_rate_per_second": {"r²SCAN": 8.7, "HSE06": 8.4, "DD-PBE0": 8.4, "HISS": 8.5, "HSE06, relaxed": 8.4}, "range_in_decades": 0.3, "H's_rate_over_D's": 1.4}}}, {"hop": "H moves among the metals", "saddles_on_the_way": 1, "H_moves_Å": [2.4], "film's_change": {"furthest_move": "O by 1.43 Å", "move_over_0.5_Å": "2 O and 4 Zn", "bonds_broken": "5 Zn–O", "bonds_made": "6 Zn–O"}, "saddle": {"its_unstable_mode_moves_most": "H", "hydrogen": [{"nearest_O_Å": 2.5, "its_metals": "Zn at 1.81 Å (4 O), Zn at 1.82 Å (4 O)", "Bader_charge_e": -0.45}], "atoms_within_3.5_Å_of_the_moving_H_xyz": "H 0.00 0.00 0.00; Zn 0.07 -1.15 1.40; Zn -0.72 1.63 0.38; Zn 1.84 0.92 1.14; O 0.02 1.20 2.19; O -1.60 -1.86 0.53; Zn -2.37 -0.62 -0.78; O 1.31 2.31 -0.10; O 2.49 -0.82 0.85; O -2.62 0.99 0.37; O 1.31 -1.59 -2.11; Ga 2.11 -2.00 -0.54; O 1.03 -3.18 0.40", "imaginary_wavenumber_cm⁻¹": 88}, "end": {"hydrogen_is": "H on metal", "hydrogen": [{"nearest_O_Å": 2.402, "its_metals": "Zn at 1.60 Å (3 O), Zn at 1.67 Å (3 O)", "Bader_charge_e": -0.42}]}, "end_over_the_start_eV": {"r²SCAN": 0.79, "HSE06": 0.83, "DD-PBE0": 0.83, "HISS": 0.83, "HSE06, relaxed": 0.83}, "barrier_eV": {"r²SCAN": 1.06, "HSE06": 1.1, "DD-PBE0": 1.12, "HISS": 1.19, "HSE06, relaxed": 1.1}, "barrier's_range_across_methods": {"eV": 0.13, "percent_of_their_mean": 11}, "zero-point_change_eV": -0.04, "rates": {"100 °C": {"prefactor_THz": 95.0, "log10_of_the_rate_per_second": {"r²SCAN": -0.3, "HSE06": -0.9, "DD-PBE0": -1.1, "HISS": -2.0, "HSE06, relaxed": -0.9}, "range_in_decades": 1.7, "H's_rate_over_D's": 1.2}, "250 °C": {"prefactor_THz": 80.0, "log10_of_the_rate_per_second": {"r²SCAN": 3.7, "HSE06": 3.3, "DD-PBE0": 3.1, "HISS": 2.5, "HSE06, relaxed": 3.3}, "range_in_decades": 1.2, "H's_rate_over_D's": 1.1}, "400 °C": {"prefactor_THz": 74.0, "log10_of_the_rate_per_second": {"r²SCAN": 5.9, "HSE06": 5.6, "DD-PBE0": 5.5, "HISS": 5.0, "HSE06, relaxed": 5.6}, "range_in_decades": 1.0, "H's_rate_over_D's": 1.1}}}]}], "note_on_the_runs": "A run of rough relaxations has up to four, with the time of all and the steps of the longest.", "run_times": ["rough r²SCAN relaxations of a search, in our DFT code, 11 runs (151 atoms): 142 to 1,300 s each on 4 vCPUs (AMD EPYC, Intel Xeon).", "rough r²SCAN bands, with their saddles and descents, in our DFT code, 32 runs (151 atoms): 111 to 4,933 s each on 8 vCPUs (AMD EPYC, Intel Xeon).", "rough r²SCAN bands, with their saddles and descents, in our DFT code, 13 runs (151 atoms): 131 to 5,054 s each on 4 vCPUs (AMD EPYC, Intel Xeon).", "r²SCAN saddle search and single point, in our DFT code, 6 runs (151 atoms): 176 to 537 s each on 8 vCPUs (AMD EPYC, Intel Xeon).", "single points in HSE06, DD-PBE0, HISS, with the search for lower states, in our DFT code, 10 runs (151 atoms): 37 to 75 s each on one H100.", "HSE06 saddle search and single point, in our DFT code, 5 runs (151 atoms): 22 to 68 s each on one H100.", "r²SCAN relaxation and single point, in our DFT code, 5 runs (151 atoms): 146 to 469 s each on 8 vCPUs (AMD EPYC, Intel Xeon).", "HSE06 relaxation and single point, in our DFT code, 5 runs (151 atoms): 21 to 30 s each on one H100.", "the whole cell's rough r²SCAN force constants, by finite differences, in our DFT code, 7 runs (151 atoms): 151 to 195 s each on one H100."]}